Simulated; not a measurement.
{"formula": "CrOF", "space_group": "P2_1/c", "property": "band gap", "method": {"name": "HSE06, without phonons or spin–orbit coupling", "program": "dft", "known_error": "In our tests on 44 magnetic insulators of 3d metals, HSE06 missed the measured gap, mostly an edge of absorption, by 0.7 eV on average, and was usually too wide."}, "notes": ["HSE06's band edges were sought on its k-mesh, at points where the ground state's bands lie at or near their edges, and where its own levels pointed to a narrower gap. So a place that symmetry doesn't fix is usually taken from those bands, and is only rough.", "Excitations within a partly filled d shell can absorb light far below this gap.", "Coordinates of k are in the reciprocal axes of the conventional cell.", "The remaining notes are on the crystal's structure and ground state.", "r²SCAN+U can choose the wrong magnetic order, or give one to a crystal that really has none."], "values": {"band_gap_eV": 4.03, "gap_type": "indirect", "valence_top_at": "near k = (0.33, 0, −0.42)", "conduction_bottom_at": "near k = (0.32, 0, −0.14)", "least_direct_gap_eV": 4.07, "least_direct_gap_at": "near k = (0.36, 0, −0.19)", "sizes_of_the_largest_moments_within_atomic_spheres_μB": {"Cr": 2.37}}, "structure": {"cell": {"a": 5.02, "b": 4.498, "c": 5.529, "beta": 91.33}, "sites": [["Cr", "4e", 0.2259, 0.0157, 0.3535], ["O", "4e", 0.0826, 0.2238, 0.6172], ["F", "4e", 0.4199, 0.7439, 0.1125]], "relaxed_in": "r²SCAN+U (U = 1 eV on Cr)", "starting_structure": "a calculated one from the Materials Project"}, "ground_state": {"method": "r²SCAN+U", "program": "dft", "energy_above_hull_meV_per_atom": 69, "band_gap_eV": 2.44, "magnetic_order": "antiferromagnetic"}, "notes_on_the_results": {"notes": ["The remaining notes are on the crystal's structure and ground state.", "Another structure of this formula, one from the Materials Project in space group Pmmn, lies 34 meV per atom below the crystal."]}, "run_times": {"this_property": ["HSE06 single point with band energies (12 atoms, 54 k-points, bands at 10 k-points, spin-polarised): 25 s on 16 vCPUs (AMD EPYC)."]}}